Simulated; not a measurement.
{"series": "Core levels after a step on α-cristobalite SiO₂(101) with 4.9 single silanols per nm²: first SbCl₃ binds at O–H and loses Cl as HCl; and in this step a molecule binds to the grafted group, whose Cl leaves with one SiMe₃", "what_changes": "the molecule", "about": "These values are gathered from the members' own records, and the series may have further members that aren't given here. A pair of members is compared in the methods that have both. The methods disagree on it if two put it in opposite orders, each by more than any stated margin, and it's otherwise too close to tell if one is within that margin. Signs are counted likewise. A percentage is null where the mean size is within the margin. Agreement between methods doesn't show that they're right.", "quantities": [{"quantity": "Sb 3d5/2 binding energy from the clean face's vacuum level, in eV", "methods_and_checks": ["Plane-wave PAW DFT in VASP 6.6.1, as the difference of total energies with and without a core hole, corrected on a surface for the hole's periodic images. Each functional takes the same structure, which r²SCAN+rVV10 in our DFT code relaxed, mostly from a learned potential's proposal. Each element's binding energies are tied to one measured line, so the functionals' agreement on their size shows little, and it's their changes between members that test them. The runs have a frozen core, and on our test molecules r²SCAN's 2p shifts of Al, Si, P and S were on average 6 to 7% larger than all-electron PySCF's, by up to 0.6 eV, and some metals' were off by as large a share or more. A small shift whose initial- and final-state parts nearly cancel can be off by a larger one. A member with unlike atoms of an element gives the sort that its note names. Unless the quantity names an element, that atom can be of another element from one member to the next, as the one that binds comes first. Outside metals each face has its own zero, its vacuum level, so a change of binding energy between faces includes that of their potentials, and spectra wouldn't show it as it stands. Members can differ in their site and coverage, and their own records have the known errors."], "members": [{"member": "Sb(SiMe₃)₃", "note": "3d5/2 of Sb in C6H18ClSb2Si2, bonded to Cl and Sb, and to O of the surface; its own record has a doubt; its sort is unchecked against measurements. Its energy was slow to settle, probably as electrons drifted into a level that the hole pulls down, so every functional's value may include some or all of that transfer.", "r²SCAN": 535.46, "HSE06": 535.56, "PBEsol": 535.43}, {"member": "Se(SiMe₃)₂", "note": "3d5/2 of Sb in C3H9ClSbSeSi, bonded to Cl and Se, and to O of the surface; its own record has a doubt; its sort is unchecked against measurements. Its energy was slow to settle, probably as electrons drifted into a level that the hole pulls down, so every functional's value may include some or all of that transfer.", "r²SCAN": 535.97, "HSE06": 536.11, "PBEsol": 535.88}, {"member": "Te(SiMe₃)₂", "note": "3d5/2 of Sb in C3H9ClSbSiTe, bonded to Cl and Te, and to O of the surface; its own record has a doubt; its sort is unchecked against measurements. Its energy was slow to settle, probably as electrons drifted into a level that the hole pulls down, so every functional's value may include some or all of that transfer.", "r²SCAN": 535.75, "HSE06": 535.88, "PBEsol": 535.68}], "agreement": {"margin": 0.1, "all methods": {"on_each_member's_sign": {"agree": 3, "disagree": 0}, "on_each_pair's_order": {"agree": 3, "disagree": 0}}, "HSE06 against r²SCAN": {"on_each_member's_sign": {"agree": 3, "disagree": 0}, "on_each_pair's_order": {"agree": 3, "disagree": 0}, "mean_difference": 0.123, "mean_absolute_difference_as_percent_of_the_mean_size": 0.0, "mean_absolute_difference_in_changes_between_members_as_percent_of_their_mean_size": 7.8}, "PBEsol against r²SCAN": {"on_each_member's_sign": {"agree": 3, "disagree": 0}, "on_each_pair's_order": {"agree": 3, "disagree": 0}, "mean_difference": -0.0633, "mean_absolute_difference_as_percent_of_the_mean_size": 0.0, "mean_absolute_difference_in_changes_between_members_as_percent_of_their_mean_size": 11.8}}}, {"quantity": "Si 2p3/2 binding energy from the clean face's vacuum level, in eV", "methods_and_checks": ["Plane-wave PAW DFT in VASP 6.6.1, as the difference of total energies with and without a core hole, corrected on a surface for the hole's periodic images. Each functional takes the same structure, which r²SCAN+rVV10 in our DFT code relaxed, mostly from a learned potential's proposal. Each element's binding energies are tied to one measured line, so the functionals' agreement on their size shows little, and it's their changes between members that test them. The runs have a frozen core, and on our test molecules r²SCAN's 2p shifts of Al, Si, P and S were on average 6 to 7% larger than all-electron PySCF's, by up to 0.6 eV, and some metals' were off by as large a share or more. A small shift whose initial- and final-state parts nearly cancel can be off by a larger one. A member with unlike atoms of an element gives the sort that its note names. Unless the quantity names an element, that atom can be of another element from one member to the next, as the one that binds comes first. Outside metals each face has its own zero, its vacuum level, so a change of binding energy between faces includes that of their potentials, and spectra wouldn't show it as it stands. Members can differ in their site and coverage, and their own records have the known errors."], "members": [{"member": "Sb(SiMe₃)₃", "note": "2p3/2 of Si in C6H18ClSb2Si2, bonded to 3 C and Sb; its own record has a doubt; its sort is unchecked against measurements. Its energy was slow to settle, probably as electrons drifted into a level that the hole pulls down, so every functional's value may include some or all of that transfer.", "HSE06": 105.48, "PBEsol": 105.51}, {"member": "Se(SiMe₃)₂", "note": "2p3/2 of Si in C3H9ClSbSeSi, bonded to 3 C and Se; its own record has a doubt; its sort is unchecked against measurements. Its energy was slow to settle, probably as electrons drifted into a level that the hole pulls down, so every functional's value may include some or all of that transfer.", "HSE06": 105.95, "PBEsol": 105.94}, {"member": "Te(SiMe₃)₂", "note": "2p3/2 of Si in C3H9ClSbSiTe, bonded to 3 C and Te; its own record has a doubt; its sort is unchecked against measurements. Its energy was slow to settle, probably as electrons drifted into a level that the hole pulls down, so every functional's value may include some or all of that transfer.", "HSE06": 105.82, "PBEsol": 105.83}]}, {"quantity": "Cl 2p3/2 binding energy from the clean face's vacuum level, in eV", "methods_and_checks": ["Plane-wave PAW DFT in VASP 6.6.1, as the difference of total energies with and without a core hole, corrected on a surface for the hole's periodic images. Each functional takes the same structure, which r²SCAN+rVV10 in our DFT code relaxed, mostly from a learned potential's proposal. Each element's binding energies are tied to one measured line, so the functionals' agreement on their size shows little, and it's their changes between members that test them. The runs have a frozen core, and on our test molecules r²SCAN's 2p shifts of Al, Si, P and S were on average 6 to 7% larger than all-electron PySCF's, by up to 0.6 eV, and some metals' were off by as large a share or more. A small shift whose initial- and final-state parts nearly cancel can be off by a larger one. A member with unlike atoms of an element gives the sort that its note names. Unless the quantity names an element, that atom can be of another element from one member to the next, as the one that binds comes first. Outside metals each face has its own zero, its vacuum level, so a change of binding energy between faces includes that of their potentials, and spectra wouldn't show it as it stands. Members can differ in their site and coverage, and their own records have the known errors."], "members": [{"member": "Sb(SiMe₃)₃", "note": "2p3/2 of Cl in C6H18ClSb2Si2, bonded to Sb; its own record has a doubt; its sort is unchecked against measurements. Its energy was slow to settle, probably as electrons drifted into a level that the hole pulls down, so every functional's value may include some or all of that transfer.", "r²SCAN": 204.3, "HSE06": 204.28, "PBEsol": 204.37}, {"member": "Se(SiMe₃)₂", "note": "2p3/2 of Cl in C3H9ClSbSeSi, bonded to Sb; its own record has a doubt; its sort is unchecked against measurements. Its energy was slow to settle, probably as electrons drifted into a level that the hole pulls down, so every functional's value may include some or all of that transfer.", "r²SCAN": 204.44, "HSE06": 204.43, "PBEsol": 204.48}, {"member": "Te(SiMe₃)₂", "note": "2p3/2 of Cl in C3H9ClSbSiTe, bonded to Sb; its own record has a doubt; its sort is unchecked against measurements. Its energy was slow to settle, probably as electrons drifted into a level that the hole pulls down, so every functional's value may include some or all of that transfer.", "r²SCAN": 204.28, "HSE06": 204.28, "PBEsol": 204.32}], "agreement": {"margin": 0.1, "all methods": {"on_each_member's_sign": {"agree": 3, "disagree": 0}, "on_each_pair's_order": {"agree": 2, "disagree": 0, "too_close_to_tell": 1}}, "HSE06 against r²SCAN": {"on_each_member's_sign": {"agree": 3, "disagree": 0}, "on_each_pair's_order": {"agree": 2, "disagree": 0, "too_close_to_tell": 1}, "mean_difference": -0.01, "mean_absolute_difference_as_percent_of_the_mean_size": 0.0, "mean_absolute_difference_in_changes_between_members_as_percent_of_their_mean_size": 12.5}, "PBEsol against r²SCAN": {"on_each_member's_sign": {"agree": 3, "disagree": 0}, "on_each_pair's_order": {"agree": 2, "disagree": 0, "too_close_to_tell": 1}, "mean_difference": 0.05, "mean_absolute_difference_as_percent_of_the_mean_size": 0.0, "mean_absolute_difference_in_changes_between_members_as_percent_of_their_mean_size": 18.8}}}, {"quantity": "C 1s binding energy from the clean face's vacuum level, in eV", "methods_and_checks": ["Plane-wave PAW DFT in VASP 6.6.1, as the difference of total energies with and without a core hole, corrected on a surface for the hole's periodic images. Each functional takes the same structure, which r²SCAN+rVV10 in our DFT code relaxed, mostly from a learned potential's proposal. Each element's binding energies are tied to one measured line, so the functionals' agreement on their size shows little, and it's their changes between members that test them. The runs have a frozen core, and on our test molecules r²SCAN's 2p shifts of Al, Si, P and S were on average 6 to 7% larger than all-electron PySCF's, by up to 0.6 eV, and some metals' were off by as large a share or more. A small shift whose initial- and final-state parts nearly cancel can be off by a larger one. A member with unlike atoms of an element gives the sort that its note names. Unless the quantity names an element, that atom can be of another element from one member to the next, as the one that binds comes first. Outside metals each face has its own zero, its vacuum level, so a change of binding energy between faces includes that of their potentials, and spectra wouldn't show it as it stands. Members can differ in their site and coverage, and their own records have the known errors."], "members": [{"member": "Sb(SiMe₃)₃", "note": "1s of C in C6H18ClSb2Si2, bonded to 3 H and Si; its own record has a doubt; its sort is unchecked against measurements. Its energy was slow to settle, probably as electrons drifted into a level that the hole pulls down, so every functional's value may include some or all of that transfer.", "HSE06": 289.54, "PBEsol": 289.57}, {"member": "Se(SiMe₃)₂", "note": "1s of C in C3H9ClSbSeSi, bonded to 3 H and Si; its own record has a doubt; its sort is unchecked against measurements. Its energy was slow to settle, probably as electrons drifted into a level that the hole pulls down, so every functional's value may include some or all of that transfer.", "HSE06": 289.49, "PBEsol": 289.53}, {"member": "Te(SiMe₃)₂", "note": "1s of C in C3H9ClSbSiTe, bonded to 3 H and Si; its own record has a doubt; its sort is unchecked against measurements. Its energy was slow to settle, probably as electrons drifted into a level that the hole pulls down, so every functional's value may include some or all of that transfer.", "HSE06": 289.45, "PBEsol": 289.5}]}, {"quantity": "shift from the substrate's own line, of a surface atom that the species has changed, in eV", "methods_and_checks": ["Plane-wave PAW DFT in VASP 6.6.1, as the difference of total energies with and without a core hole, corrected on a surface for the hole's periodic images. Each functional takes the same structure, which r²SCAN+rVV10 in our DFT code relaxed, mostly from a learned potential's proposal. Each element's binding energies are tied to one measured line, so the functionals' agreement on their size shows little, and it's their changes between members that test them. The runs have a frozen core, and on our test molecules r²SCAN's 2p shifts of Al, Si, P and S were on average 6 to 7% larger than all-electron PySCF's, by up to 0.6 eV, and some metals' were off by as large a share or more. A small shift whose initial- and final-state parts nearly cancel can be off by a larger one. A member with unlike atoms of an element gives the sort that its note names. Unless the quantity names an element, that atom can be of another element from one member to the next, as the one that binds comes first. Outside metals each face has its own zero, its vacuum level, so a change of binding energy between faces includes that of their potentials, and spectra wouldn't show it as it stands. Members can differ in their site and coverage, and their own records have the known errors."], "members": [{"member": "Sb(SiMe₃)₃", "note": "1s of surface O bonded to Si, and to Sb of the species; its own record has a doubt; its sort is unchecked against measurements. Its energy was slow to settle, probably as electrons drifted into a level that the hole pulls down, so every functional's value may include some or all of that transfer.", "r²SCAN": -1.28, "HSE06": -1.3, "PBEsol": -1.21}, {"member": "Se(SiMe₃)₂", "note": "1s of surface O bonded to Si, and to Sb of the species; its own record has a doubt; its sort is unchecked against measurements. Its energy was slow to settle, probably as electrons drifted into a level that the hole pulls down, so every functional's value may include some or all of that transfer.", "HSE06": -1.2, "PBEsol": -1.12}, {"member": "Te(SiMe₃)₂", "note": "1s of surface O bonded to Si, and to Sb of the species; its own record has a doubt; its sort is unchecked against measurements. Its energy was slow to settle, probably as electrons drifted into a level that the hole pulls down, so every functional's value may include some or all of that transfer.", "r²SCAN": -1.3, "HSE06": -1.33, "PBEsol": -1.23}]}]}